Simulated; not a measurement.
{"formula": "Sr3AcFe2O8", "space_group": "Amm2", "property": "lattice thermal conductivity", "of": {"temperature_K": 300}, "method": {"name": "the phonons' Boltzmann equation with three-phonon, four-phonon and isotope scattering but none by spins, and wave-like tunnelling between branches, on forces from r²SCAN+U", "program": "The DFT code, phono3py 4.13 and FourPhonon 1.3, with our own scripts for the force constants", "known_error": "Our test against measurement left out runs that failed such a check."}, "notes": ["The crystal is taken as perfectly ordered, and any mixing of its elements on one kind of site, as in a solid solution, would usually lower the conductivity, and greatly if their masses differ widely.", "An element's sites are numbered in the order in which the structure lists them.", "Ac is taken as one isotope, and the defects that radioactive decay leaves in a real crystal, which lower its conductivity, are left out.", "Wavevectors q are in the reciprocal axes of the conventional cell.", "The vibrations are calculated without spin–orbit coupling, which can shift them with such heavy atoms.", "The remaining notes are on the crystal's structure and ground state.", "In our tests on oxides, the gap in r²SCAN with a U missed measured ones by 0.5 eV on average, and was about as often too wide as too narrow.", "r²SCAN+U can choose the wrong magnetic order, or give one to a crystal that really has none."], "caution": "Some of these results are doubtful; see the notes after them.", "structure": {"cell": {"a": 5.484, "b": 5.484, "c": 12.732}, "sites": [["Sr", "2a", 0, 0, 0], ["Sr", "2a", 0, 0, 0.2835], ["Sr", "2b", 0.5, 0, 0.4977], ["Fe", "2a", 0, 0, 0.6352], ["Fe", "2b", 0.5, 0, 0.1382], ["Ac", "2b", 0.5, 0, 0.7845], ["O", "2a", 0, 0, 0.4803], ["O", "2a", 0, 0, 0.8026], ["O", "2b", 0.5, 0, 0.3021], ["O", "2b", 0.5, 0, 0.9783], ["O", "8f", 0.2537, 0.2493, 0.1415]], "relaxed_in": "r²SCAN+U (U = 2.5 eV on Fe)", "starting_structure": "a guess, made by putting other elements into another crystal's structure, and relaxing or resizing it with learned potentials"}, "values": {"conductivity_W_per_m_K": null}, "ground_state": {"method": "r²SCAN+U", "program": "dft", "energy_above_hull_meV_per_atom": 4, "magnetic_order": "antiferromagnetic"}, "notes_on_the_results": {"notes": ["The conductivity isn't settled, since the fitted force constants miss the cubic forces by 31.3%, where the limit is 25%. That is a failure of the fit, which in a magnet or a metal can come of the electrons changing their state as the atoms move.", "The solution itself came to 4.45 W/(m K), as a mean over directions. That and the figures below may be far off, and count as no values. The force constants were fitted to the forces in 26 randomly displaced supercells, without the long-range forces of Born charges, which couldn't be calculated.", "By direction, the solution came to 4.50 W/(m K) along a, 4.76 along b and 4.09 along c.", "The forces are those of the antiferromagnetic state that was calculated, at 0 K. Its spins or orbitals then have less symmetry than the crystal, so the fit averages the force constants over their domains, and misses the harmonic forces by 9.3%. Heat that the spins carry is left out, and so is their scattering of phonons. That scattering would lower the lattice's part, above all where the spins are disordered. In our test at 300 K, MnF₂, MnO and MnTe, and NiO and Fe₂O₃ with a U, came out at 0.7 to 1.4 times their measured conductivities, but Cr₂O₃ at 3.4 times.", "The heat capacity is 2.57 MJ/(m³ K). In displacements as large as classical thermal motion's, the cubic forces are 16% of the harmonic ones. The strongest bonds set that figure, which says little of a loosely held atom. Over all the modes, most of which carry little heat, the phonons' widths are on average 2.9% of their frequencies. Four-phonon collisions make 5% of the scattering of those that carry the heat.", "Half of the heat is carried by phonons below 54 cm⁻¹, and nine tenths below 240, in a spectrum that reaches 592. Half is carried by free paths of over 59 nm, in modes that hold 0.39% of the heat capacity. Half is carried by phonons that are faster than 3.1 km/s, and half by those that live longer than 16 ps. These medians follow whichever modes still carry the heat, so more scattering can raise them.", "By frequency, in steps of 50 cm⁻¹ from zero, the shares of the heat are 44, 34, 6, 4, 4, 2, 1 and 2%, with 3% above 400. By branch, counted from the lowest at each wavevector, the first 6 carry 21, 32, 24, 1, 2 and 0%, and the other 36 together 20%.", "These are the 8 modes with the largest shares of the heat on this mesh of 486 wavevectors, each with its number of equivalent wavevectors, its frequency, speed and lifetime, and their joint share: branch 2 at q = (0, 1/9, 0), ×2, 23 cm⁻¹, 3.4 km/s, 100 ps, 4.2%; branch 3 at q = (1/9, 1/9, 1/3), ×8, 74 cm⁻¹, 4.7 km/s, 13 ps, 3.6%; branch 3 at q = (0, 1/9, 1/3), ×4, 64 cm⁻¹, 5.3 km/s, 16 ps, 3.5%; branch 1 at q = (0, 0, 1/3), ×2, 27 cm⁻¹, 3.0 km/s, 74 ps, 3.5%; branch 3 at q = (1/9, 0, 1/3), ×4, 64 cm⁻¹, 5.2 km/s, 16 ps, 3.2%; branch 3 at q = (1/9, 1/9, 0), ×4, 54 cm⁻¹, 4.9 km/s, 19 ps, 3.0%; branch 1 at q = (1/9, 0, 0), ×2, 22 cm⁻¹, 3.3 km/s, 74 ps, 3.0%; branch 3 at q = (0, 1/9, 0), ×2, 40 cm⁻¹, 5.5 km/s, 26 ps, 2.9%. The modes nearest Γ also stand for the longer waves that the mesh misses, so their shares, and those of the lowest frequencies, depend on the mesh.", "It would be 5% higher without four-phonon scattering, the same with one isotope of each element, and 1% lower by relaxation times, which treat every collision as resisting the flow. Tunnelling between modes gives 10% of it, or 0.46 W/(m K), which is left out of the shares of the heat above. Our own correction for the longest sound waves, which phono3py's mesh samples poorly, gives 17% of the conductivity. In grains of 100 nm, whose walls scatter every phonon, it is 2.91 W/(m K), or 65% as much. That includes 0.46 W/(m K) of tunnelling, which was calculated again with the walls' scattering added to the modes' widths. Of the heat in those grains, tunnelling aside, half is carried below 65 cm⁻¹ and nine tenths below 324, and the lowest three branches carry 64%. With tunnelling, the conductivity within such a grain is 3.07 W/(m K) along a, 3.16 along b and 2.48 along c. Tunnelling isn't calculated again for the mean values without four-phonon scattering and with one isotope of each element, but is held at 0.46 W/(m K).", "By the fitted force constants, the lowest optical mode at Γ is 95 cm⁻¹, moving the atoms mostly along a, with 51% of its kinetic energy on Ac, 31% on Sr (27% on Sr3) and 16% on O; and the lowest mode of the waves that double the cell, at q = (1/2, 0, 1), is 61 cm⁻¹, with 65% of its kinetic energy on Ac, 16% on Sr (11% on Sr3) and 12% on Fe (12% on Fe1). A mode can be low because its atoms are heavy, so these shares needn't show which atom is held most loosely.", "A separate calculation of its harmonic spectrum, by frozen waves, found no imaginary mode at its own wavevectors.", "The remaining notes are on the crystal's structure and ground state.", "In its magnetic order, a distortion shifts atoms by up to 0.07 Å, which is averaged out in the structure that is given."]}, "run_times": {"this_property": ["Drawing of randomly displaced supercells: 3 s on 4 vCPUs (Intel Xeon).", "r²SCAN+U single point, 28 runs (spin-polarised): from 27 min (224 atoms, 2×2×2 k-mesh) to 4.9 h (280 atoms, 12 k-points) on 32 vCPUs (Intel Xeon), summing to 57 h.", "r²SCAN+U single point, out of memory, 2 runs (280 atoms, 18 k-points, spin-polarised): 2.6 to 3.8 min each on 32 vCPUs (Intel Xeon).", "PBEsol+U single point, 8 runs (56 atoms, spin-polarised): from 75 s (20 k-points) to 5.8 min (60 k-points) on 16 vCPUs, summing to 21 min.", "PBEsol+U search for the lowest filling of the orbitals (56 atoms, 4 k-points, spin-polarised, light settings): 2.8 min on 4 vCPUs (Intel Xeon).", "PBEsol+U relaxation (56 atoms, 36 k-points, spin-polarised, 7 steps): 28 min on 16 vCPUs (Intel Xeon).", "PBEsol+U single point with band energies, 5 runs (56 atoms, 60 k-points, spin-polarised): from 6.1 min (bands at 6 k-points) to 18 min (bands at 75 k-points) on 16 vCPUs (Intel Xeon), summing to 53 min.", "PBEsol+U DFPT permittivity and Born charges with their ground state (56 atoms, 60 k-points, 192-point k-mesh for the field's response in a reduced basis, spin-polarised): 85 min on 32 vCPUs (Intel Xeon).", "phono3py and FourPhonon, phonon Boltzmann transport with three-phonon scattering and randomly sampled four-phonon processes, after a fit of force constants to given forces (14 atoms, 486 three-phonon q-points): 3.6 min on 16 vCPUs (Intel Xeon).", "Together these used 1911 vCPU-hours."]}}